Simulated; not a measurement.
{"material": "amorphous Nb₀.₆Ba₀.₄O₁.₃₈N₀.₃₅ on InGaSb₂", "family": "amorphous insulators on silicon, germanium and other cubic channels", "design": {"channel": "InGaSb2", "host": "Nb", "guest": "Ba", "share": 0.4, "nitrogen": 0.2}, "what": "one cell of amorphous Nb₀.₆Ba₀.₄O₁.₃₈N₀.₃₅", "formula": "Ba14Nb21N11O50", "method": "Quenched from the melt with the learned potential PET-MAD, which also gave the vibrations, and relaxed with its cell in r²SCAN (our DFT code). The gap with vibrations is from one snapshot, so its difference from the gap at rest is noisy. A gap is at Γ. It passes over one filled level for every 20 anions, and up to as many empty ones that are spread over fewer than ten atoms. The optical permittivity is from r²SCAN in VASP.", "check_against_measurements": {"summary": "This method failed its check, against internal photoemission from one group on 12 channels and photoemission from seven groups on silicon. Between channels, a change in the insulator's conduction edge over the channel's valence edge was 0.68 eV off (root mean square), where 0.5 was allowed and predicting no change gives 0.70. A change of insulator was 0.69 eV off for electrons, against 0.64, and 0.87 for holes, against 0.92. Without silica, both were about twice as far off as predicting no change. Against internal photoemission, the conduction edges of insulators other than silica lay 0.5 eV too low on silicon, on average, and 0.5 eV too high on germanium. Barriers for holes were 0.7 eV too high on average, and Al₂O₃'s and HfO₂'s on silicon 0.9 to 2.3 eV too high. Nine of the alloy channels weren't compared, SiGe among them. The channel's gap, which the barrier for electrons subtracts, is unchecked, as are the density, the permittivity and the bonds.", "properties": {}}, "caveats": ["By our own rule, a cell is partly crystallised if its cations' strongest Bragg peak is over half a perfect crystal's. Glassy ones have 0.15 to 0.4 of it, and some lie between.", "The hybrid's gaps of these glasses can miss those of real films by about 2 eV either way. Silica's is 9.9 eV against a measured 8.9 (Afanas'ev and Stesmans, 2000)."], "quench_ps": 13.8, "partly_crystallised": false, "gap_ev": {"r2scan": 3.565, "hse06": 4.146, "dielectric_dependent_pbe0": 4.956, "dielectric_dependent_pbe0_with_vibrations": 4.776}, "cations": {"Ba": {"anions_around": 6.786, "median_bond_angstrom": 2.767}, "Nb": {"anions_around": 5.048, "median_bond_angstrom": 1.946}}, "largest_force_left_ev_angstrom": 0.036, "structure_from_learned_potential": {"lattice_angstrom": [[12.106, 0.0, 0.0], [0.0, 12.106, 0.0], [0.0, 0.0, 12.106]], "sites_fractional": [["O", 0.9243, 0.6375, 0.1454], ["O", 0.3331, 0.4375, 0.8079], ["Ba", 0.708, 0.9894, 0.6366], ["Ba", 0.4092, 0.4147, 0.0105], ["O", 0.0132, 0.25, 0.8624], ["Nb", 0.2125, 0.9143, 0.976], ["O", 0.7444, 0.7908, 0.8855], ["O", 0.2838, 0.8281, 0.0787], ["Nb", 0.7574, 0.4735, 0.6106], ["Ba", 0.6046, 0.7509, 0.4524], ["O", 0.4887, 0.727, 0.2275], ["Nb", 0.454, 0.8849, 0.8472], ["O", 0.2115, 0.3889, 0.6355], ["Ba", 0.8926, 0.9396, 0.954], ["O", 0.1932, 0.2919, 0.2193], ["O", 0.4141, 0.2225, 0.1273], ["Ba", 0.115, 0.7459, 0.1955], ["O", 0.5931, 0.1437, 0.551], ["N", 0.6772, 0.1854, 0.7737], ["O", 0.7324, 0.9536, 0.3759], ["Nb", 0.2715, 0.1795, 0.1386], ["N", 0.7423, 0.3179, 0.5801], ["Nb", 0.9816, 0.1112, 0.6279], ["Nb", 0.2192, 0.0201, 0.7258], ["Nb", 0.1361, 0.1804, 0.9146], ["O", 0.8248, 0.3733, 0.8217], ["Ba", 0.7588, 0.185, 0.3812], ["O", 0.2048, 0.1821, 0.4806], ["N", 0.7555, 0.4233, 0.2663], ["O", 0.2649, 0.0564, 0.0267], ["O", 0.5283, 0.9844, 0.7682], ["O", 0.679, 0.774, 0.6544], ["Ba", 0.371, 0.5251, 0.5861], ["Nb", 0.6241, 0.4549, 0.3516], ["Nb", 0.8249, 0.2053, 0.8308], ["Nb", 0.7408, 0.3522, 0.1226], ["O", 0.4421, 0.3019, 0.6304], ["Nb", 0.3488, 0.2961, 0.7589], ["N", 0.2895, 0.8995, 0.8309], ["O", 0.6172, 0.4202, 0.7349], ["Nb", 0.6142, 0.2606, 0.6505], ["Nb", 0.6682, 0.7059, 0.7903], ["Ba", 0.4281, 0.9263, 0.1953], ["Nb", 0.0196, 0.2772, 0.1758], ["O", 0.6129, 0.5849, 0.907], ["O", 0.0247, 0.2629, 0.6063], ["O", 0.0609, 0.3901, 0.4066], ["N", 0.231, 0.1745, 0.7695], ["O", 0.4642, 0.9287, 0.4166], ["O", 0.5727, 0.3216, 0.3918], ["N", 0.5488, 0.4996, 0.1972], ["O", 0.1113, 0.0257, 0.8724], ["O", 0.1369, 0.5951, 0.3495], ["N", 0.0965, 0.0017, 0.6361], ["Nb", 0.3445, 0.8761, 0.4927], ["Ba", 0.0911, 0.0281, 0.3722], ["O", 0.8021, 0.1375, 0.9614], ["N", 0.0486, 0.4439, 0.1917], ["Nb", 0.1762, 0.4607, 0.2982], ["O", 0.6345, 0.3564, 0.9821], ["N", 0.6939, 0.5331, 0.4798], ["O", 0.904, 0.502, 0.588], ["O", 0.9677, 0.8749, 0.2912], ["O", 0.0761, 0.857, 0.0109], ["O", 0.4811, 0.5596, 0.4005], ["O", 0.2382, 0.2773, 0.9815], ["O", 0.7641, 0.7255, 0.3109], ["O", 0.2711, 0.3982, 0.4171], ["O", 0.496, 0.9225, 0.9876], ["O", 0.3233, 0.9871, 0.6068], ["O", 0.7586, 0.5774, 0.753], ["O", 0.9625, 0.1989, 0.2888], ["O", 0.9015, 0.07, 0.5079], ["O", 0.2815, 0.0807, 0.2547], ["O", 0.6893, 0.2186, 0.1641], ["Ba", 0.5805, 0.1314, 0.9769], ["Nb", 0.4377, 0.5861, 0.2547], ["O", 0.7725, 0.8879, 0.1334], ["O", 0.7887, 0.5016, 0.0157], ["N", 0.8844, 0.0825, 0.7467], ["Ba", 0.9098, 0.5567, 0.3729], ["O", 0.3897, 0.7419, 0.5446], ["Nb", 0.9476, 0.5053, 0.0721], ["Ba", 0.6927, 0.6801, 0.0976], ["Nb", 0.814, 0.8677, 0.2789], ["Ba", 0.4128, 0.1813, 0.4306], ["N", 0.8953, 0.3297, 0.0895], ["O", 0.082, 0.1643, 0.0776], ["O", 0.4458, 0.2489, 0.8609], ["O", 0.2373, 0.863, 0.3865], ["Ba", 0.0293, 0.4452, 0.7599], ["O", 0.2983, 0.5264, 0.2004], ["O", 0.0346, 0.5286, 0.9553], ["Nb", 0.1498, 0.318, 0.5126], ["Nb", 0.692, 0.4543, 0.8724], ["O", 0.51, 0.7444, 0.8074]]}, "structure_after_r2scan": {"lattice_angstrom": [[12.121, -0.092, -0.079], [-0.092, 12.382, 0.087], [-0.079, 0.087, 11.854]], "sites_fractional": [["O", 0.9268, 0.6301, 0.1494], ["O", 0.3412, 0.4355, 0.8083], ["Ba", 0.7016, 0.9929, 0.6277], ["Ba", 0.4117, 0.4126, 0.0157], ["O", 0.0132, 0.2467, 0.8551], ["Nb", 0.2098, 0.9168, 0.9757], ["O", 0.7479, 0.7841, 0.8928], ["O", 0.2804, 0.8302, 0.0803], ["Nb", 0.7559, 0.4723, 0.6132], ["Ba", 0.6044, 0.7462, 0.4535], ["O", 0.4894, 0.7302, 0.2293], ["Nb", 0.4519, 0.8848, 0.8469], ["O", 0.2119, 0.3844, 0.6405], ["Ba", 0.8907, 0.9447, 0.9535], ["O", 0.1953, 0.29, 0.2164], ["O", 0.4137, 0.2215, 0.1305], ["Ba", 0.1142, 0.7493, 0.1996], ["O", 0.591, 0.1507, 0.5448], ["N", 0.6729, 0.1873, 0.775], ["O", 0.7336, 0.9456, 0.3855], ["Nb", 0.2709, 0.177, 0.1391], ["N", 0.7407, 0.3202, 0.579], ["Nb", 0.9787, 0.1142, 0.63], ["Nb", 0.216, 0.0188, 0.7208], ["Nb", 0.1363, 0.1779, 0.9081], ["O", 0.8225, 0.3731, 0.8201], ["Ba", 0.7605, 0.1944, 0.3819], ["O", 0.2012, 0.1841, 0.4817], ["N", 0.7578, 0.4226, 0.2653], ["O", 0.2645, 0.0555, 0.029], ["O", 0.5215, 0.9799, 0.7583], ["O", 0.679, 0.7777, 0.657], ["Ba", 0.3736, 0.5227, 0.5914], ["Nb", 0.6252, 0.4573, 0.3478], ["Nb", 0.8215, 0.2072, 0.8301], ["Nb", 0.7457, 0.3515, 0.1212], ["O", 0.4406, 0.3008, 0.6313], ["Nb", 0.3477, 0.2954, 0.7617], ["N", 0.2863, 0.9, 0.8286], ["O", 0.6171, 0.4195, 0.7307], ["Nb", 0.6122, 0.2626, 0.6486], ["Nb", 0.6677, 0.706, 0.7933], ["Ba", 0.4251, 0.9254, 0.1988], ["Nb", 0.0245, 0.2752, 0.1721], ["O", 0.6103, 0.5808, 0.906], ["O", 0.0215, 0.2635, 0.6051], ["O", 0.0616, 0.3916, 0.4065], ["N", 0.2322, 0.1697, 0.7635], ["O", 0.4694, 0.9213, 0.421], ["O", 0.5667, 0.328, 0.3846], ["N", 0.552, 0.5094, 0.1942], ["O", 0.1107, 0.0261, 0.871], ["O", 0.1419, 0.5917, 0.3485], ["N", 0.0881, 0.002, 0.6345], ["Nb", 0.3456, 0.87, 0.4909], ["Ba", 0.094, 0.0257, 0.3804], ["O", 0.8021, 0.1404, 0.9644], ["N", 0.0562, 0.4411, 0.1854], ["Nb", 0.1784, 0.4607, 0.2969], ["O", 0.6341, 0.3569, 0.9834], ["N", 0.6932, 0.5336, 0.4801], ["O", 0.903, 0.5012, 0.5916], ["O", 0.9692, 0.8748, 0.2993], ["O", 0.0728, 0.8606, 0.0113], ["O", 0.4817, 0.5585, 0.4023], ["O", 0.2391, 0.2751, 0.9724], ["O", 0.7689, 0.7256, 0.3143], ["O", 0.2719, 0.3948, 0.4184], ["O", 0.4948, 0.9285, 0.9879], ["O", 0.3136, 0.9812, 0.598], ["O", 0.755, 0.5786, 0.7531], ["O", 0.9682, 0.1989, 0.2883], ["O", 0.8987, 0.0767, 0.5063], ["O", 0.2809, 0.0827, 0.2606], ["O", 0.692, 0.2205, 0.1652], ["Ba", 0.5799, 0.1325, 0.9807], ["Nb", 0.4406, 0.5895, 0.2539], ["O", 0.774, 0.8888, 0.1372], ["O", 0.7898, 0.5004, 0.0125], ["N", 0.8787, 0.085, 0.7483], ["Ba", 0.9134, 0.5554, 0.3755], ["O", 0.3859, 0.7378, 0.547], ["Nb", 0.9506, 0.5045, 0.0705], ["Ba", 0.6991, 0.6782, 0.1001], ["Nb", 0.8156, 0.8671, 0.2859], ["Ba", 0.4074, 0.1901, 0.4267], ["N", 0.8993, 0.3319, 0.0857], ["O", 0.0837, 0.1634, 0.0756], ["O", 0.4454, 0.2476, 0.8647], ["O", 0.2429, 0.8597, 0.3757], ["Ba", 0.03, 0.4416, 0.7599], ["O", 0.3028, 0.5238, 0.2004], ["O", 0.0328, 0.5355, 0.9501], ["Nb", 0.1493, 0.3169, 0.5139], ["Nb", 0.6924, 0.4563, 0.8732], ["O", 0.5121, 0.7479, 0.8145]]}, "run_times": ["r²SCAN and HSE06 on the channel's crystal in our DFT code (8 atoms): 296 s on 16 vCPUs (Intel Xeon).", "melt, quench and vibrations of the glass with PET-MAD, 6 runs (96 atoms): 869 to 2,609 s each on 4 vCPUs (AMD EPYC, Intel Xeon).", "r²SCAN relaxation of the glass in our DFT code, 6 runs (96 atoms): 337 to 825 s each on 16 vCPUs (AMD EPYC, Intel Xeon).", "levels of the glass in our DFT code, once with HSE06 and twice with dielectric-dependent PBE0, 6 runs (96 atoms): 291 to 549 s each on 16 vCPUs (AMD EPYC).", "melt and quench of the insulator on the channel with PET-MAD, 10 runs (257 atoms): 1,080 to 1,314 s each on 16 vCPUs (AMD EPYC).", "r²SCAN relaxation of the stack in our DFT code, 10 runs (257 atoms): 516 to 877 s each on 16 vCPUs (AMD EPYC, Intel Xeon)."]}